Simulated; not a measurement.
{"formula": "TiFe6Sn6", "space_group": "P6/mmm", "property": "relaxed structure and formation energy", "method": {"name": "r²SCAN", "program": "dft", "known_error": "On magnetic metals in our tests, it missed measured formation enthalpies by 0.08 eV per atom and volumes by 2% on average. Its competing phases and elements may have used any of our builds. Put on one zero, their energies agreed within 0.13 meV per atom in nine of ten, but about one magnetic run in fifty ended in another state."}, "notes": ["A learned potential took the relaxation's first steps, and DFT finished it. No distortion of lower symmetry was looked for, except any that an order of spins or orbitals brings, so the crystal may be unstable against one.", "The values with spin–orbit coupling rest on a further run, with no atom moved and the spins started along c. All the others leave it out.", "The hull is built from a list of measured and predicted phases of these elements, in the same method. Most of those were relaxed by a learned potential and then loosely by DFT, which in a few left the potential's cell as it was.", "In our tests the cohesive energies of 22 transition metals missed by 0.4 eV per atom on average, and a compound carries its elements' errors in proportion.", "A label such as Sn1 counts that element's sites, in the structure's order.", "Our list of phases has no other structure of this formula, so none was compared.", "r²SCAN puts the magnetic metals Cr, Fe and Co too low in energy beside many of their compounds, so one that has been made can seem unstable, most of all where that element is among its competing phases. In our tests, the formation energies of CoSb, Co₂P, Zr₂Co, HfCo₂, FeGe, FeSi and Cr₃Si lay about 0.1 to 0.2 eV per atom above measured ones, but those of Pt's alloys with Cr or Fe (CrPt₃, FePt, FePt₃ and Fe₃Pt) lay about as far below. r²SCAN puts grey tin, the reference for Sn, about 0.1 eV per atom too far below white tin, the metal (against the real difference in Mehl et al., arXiv:2010.07168). So a metal's formation energy can be about 0.1 eV too high for each Sn atom, as our fit to measured intermetallics also finds, with a wide scatter. That changes its energy above the hull only where elemental Sn is a competing phase.", "r²SCAN can give a metal moments that are too large, or that the real one lacks, and can choose the wrong order."], "caution": "Some of these results are doubtful; see the notes after them.", "structure": {"cell": {"a": 5.323, "c": 8.918}, "sites": [["Ti", "1a", 0, 0, 0], ["Fe", "6i", 0.5, 0, 0.2476], ["Sn", "2c", "1/3", "2/3", 0], ["Sn", "2d", "1/3", "2/3", 0.5], ["Sn", "2e", 0, 0, 0.3193]], "relaxed_in": "r²SCAN", "before_relaxation": {"source": "a guess, made by putting other elements into a known structure and scaling its cell", "space_group": "P6/mmm", "cell": {"a": 5.393, "c": 8.936}, "sites": [["Ti", "1a", 0, 0, 0], ["Fe", "6i", 0.5, 0, 0.2475], ["Sn", "2c", "1/3", "2/3", 0], ["Sn", "2d", "1/3", "2/3", 0.5], ["Sn", "2e", 0, 0, 0.3346]]}}, "values": {"formation_energy_eV_per_atom": 0.018, "energy_above_hull_meV_per_atom": 76, "cohesive_energy_eV_per_atom": 4.0, "band_gap_eV": 0.0, "states_at_fermi_level_per_eV_per_atom": 0.2, "unenhanced_sommerfeld_coefficient_mJ_per_K2_per_mol_of_atoms": 0.46, "density_g_per_cm3": 8.31, "volume_Å3_per_atom": 16.83, "magnetic_order": "antiferromagnetic", "kind_of_order_is_decided_in_this_method": true, "net_moment_μB_per_formula_unit": 0.0, "formation_energy_with_spin_orbit_eV_per_atom": 0.019, "band_gap_with_spin_orbit_eV": 0.0, "states_at_fermi_level_with_spin_orbit_per_eV_per_atom": 0.2, "dimensions_of_bonding": 3, "is_polar": false, "nearest_neighbours_Å": {"Fe–Fe": 2.66, "Fe–Sn": 2.69, "Ti–Sn": 2.85}, "neighbours": {"Ti": "8 Sn (2 at 2.85 and 6 at 3.07 Å)", "Fe": "4 Fe at 2.66 Å and 6 Sn (2 at 2.69, 2 at 2.73 and 2 at 2.74 Å)", "Sn1": "6 Fe at 2.69 Å, 3 Sn at 3.07 Å and 3 Ti at 3.07 Å", "Sn2": "6 Fe at 2.73 Å and 9 Sn (3 at 3.07 and 6 at 3.47 Å)", "Sn3": "6 Fe at 2.74 Å, 1 Ti at 2.85 Å and 7 Sn (1 at 3.22 and 6 at 3.47 Å)"}, "shortest_distances_of_other_pairs_Å": {"Ti–Fe": 3.46}, "lowest_mixture_of_other_formulas": [{"formula": "Fe", "share_of_atoms": 0.462}, {"formula": "Sn", "share_of_atoms": 0.346}, {"formula": "Ti2Sn3", "space_group": "Cmce", "share_of_atoms": 0.192, "formation_energy_eV_per_atom": -0.303, "structure_is_from": "the Materials Project"}], "energy_above_that_mixture_meV_per_atom": 76}, "notes_on_the_results": {"notes": ["The states at the Fermi level are averaged over about 0.1 eV. Its bands overlap so little that this average may be what gives it most of them, so they and the Sommerfeld coefficient are only rough.", "The formation energy is relative to ω-Ti (lower in r²SCAN than its usual form), ferromagnetic bcc Fe and grey Sn.", "The relaxed crystal is itself among the listed phases, one built by analogy.", "It has no gap, as the valence and conduction bands overlap, by at least 0.05 eV.", "With spin–orbit coupling it has no gap, as the valence and conduction bands overlap by at least 0.05 eV. Without it there is none, as they overlap by at least 0.05 eV. The two overlaps come from different k-points, so a change in them needn't all be the coupling's."]}, "run_times": {"relaxation_and_ground_state": ["The learned potential PET-OMat, first guess at the structure, which DFT may not use (13 atoms): 7 s on 4 vCPUs (Intel Xeon).", "r²SCAN single point, 5 runs (13 atoms): from 11 s (320 k-points, light settings) to 26 s (320 k-points, spin-polarised, light settings) on 4 vCPUs, summing to 92 s.", "r²SCAN single point, 16 runs (spin-polarised): from 9 s (13 atoms, 384 k-points, light settings) to 78 s (26 atoms, 256 k-points, light settings) on 16 vCPUs (AMD EPYC), summing to 7.6 min.", "r²SCAN relaxation, 5 runs (spin-polarised): from 15 s (13 atoms, 245 k-points, 5 steps) to 55 s (13 atoms, 245 k-points, 8 steps) on 16 vCPUs (AMD EPYC), summing to 2.5 min.", "r²SCAN single point with band energies, 4 runs (13 atoms, 600 k-points, spin-polarised): from 26 s (bands at 14 k-points) to 3.5 min (bands at 301 k-points) on 16 vCPUs, summing to 5.1 min.", "r²SCAN single point with density of states (13 atoms, 144 k-points, 1,152-point k-mesh for the density of states, spin-polarised): 24 s on 16 vCPUs (AMD EPYC).", "r²SCAN+SOC single point with density of states (13 atoms, 144 k-points, 1,152-point k-mesh for the density of states): 44 s on 16 vCPUs (AMD EPYC).", "r²SCAN+SOC single point with band energies (13 atoms, 144 k-points, bands at 11 k-points): 23 s on 16 vCPUs (AMD EPYC).", "Together these used 4.6 vCPU-hours."]}}